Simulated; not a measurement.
{"formula": "CuZnGa3", "space_group": "C2/m", "property": "orbital make-up of the electronic states", "method": {"name": "r²SCAN, with Löwdin's projections of the states", "program": "our DFT code", "known_error": "In our tests on 61 crystals, our DFT code and VASP agreed within 0.05 eV on a centre and 1 point on a share nine times in ten, but another choice of orbitals often changes a share by 10 to 60% of itself, and typically moves a centre by 0.1 eV, or by 0.3 for an early metal's d and 0.7 for a metal's p."}, "notes": ["Our DFT code projects the states on free atoms' orbitals, made orthogonal by Löwdin's method, and our own script averages over energy, so counts and shares are approximate.", "A shell's centre is the mean energy of the middle 80% of its filled states, over all its element's atoms, and its marks are the means around their 10% and 90% points. Its count includes its share of the bonds, so a formally empty shell has one too.", "In our tests against measurement (in arXiv:1505.05245 and arXiv:2007.11150), r²SCAN put the d states of Zn and Cd 1.6 to 3.2 eV too high.", "Energies are from the Fermi level, and states are counted down to −12 eV, or −17 for Zn 3d, Ga 4s and Ga 4p. A shell may have gaps between its marks, so its centre is a mean and needn't be a level. Weight in a distant band can pull a mark far out, and the centre too.", "Densities of states are of both spins, and are converged to about 5%, except beside narrow peaks and in dips. Those at the Fermi level are averaged over about 0.1 eV, so beside a steep edge they take in its tail.", "The rest of the states lies in shells that aren't named, such as most elements' outer s, or in no orbital, as between the atoms. Most metals' empty p shells aren't projected on, so their neighbours' counts and shares take in part of that weight."], "values": {"filled_shells": {"Cu 3d": {"electrons_per_atom": 9.7, "centre_eV": -3.9, "lower_mark_eV": -4.8, "upper_mark_eV": -2.9}, "Zn 3d": {"electrons_per_atom": 10.0, "centre_eV": -7.66, "lower_mark_eV": -8.0, "upper_mark_eV": -7.2}, "Ga 4s": {"electrons_per_atom": 1.2, "centre_eV": -6.11, "lower_mark_eV": -10.1, "upper_mark_eV": -1.3}, "Ga 4p": {"electrons_per_atom": 2.2, "centre_eV": -3.96, "lower_mark_eV": -8.8, "upper_mark_eV": -0.7}}, "states_at_the_fermi_level_per_eV_per_atom": 0.32, "mean_states_per_eV_per_atom_in_ranges_from_the_fermi_level": {"−1.5 to 0 eV": 0.34, "−0.3 to 0 eV": 0.33, "0 to 0.3 eV": 0.31, "0 to 1.5 eV": 0.31}, "shares_at_the_fermi_level_percent": {"Ga 4p": 59, "Ga 4s": 17, "Cu 3d": 6, "Zn 3d": 1, "the rest": 17}, "states_at_the_fermi_level_per_eV_per_atom_of_its_element": {"Cu 3d": 0.1, "Zn 3d": 0.01, "Ga 4s": 0.093, "Ga 4p": 0.32}}, "structure": {"cell": {"a": 8.273, "b": 7.783, "c": 5.861, "beta": 119.4}, "sites": [["Cu", "4i", 0.2439, 0, 0.4924], ["Zn", "4i", 0.4144, 0, 0.2401], ["Ga", "4i", 0.0942, 0, 0.7774], ["Ga", "8j", 0.1656, 0.253, 0.1937]], "relaxed_in": "r²SCAN", "starting_structure": "a calculated one from the Alexandria database"}, "ground_state": {"method": "r²SCAN", "program": "our DFT code", "energy_above_hull_meV_per_atom": 107, "magnetic_order": "none"}, "notes_on_the_results": {"notes": ["Within 1.5 eV of the Fermi level the density of states, per eV and atom and averaged over about 0.1 eV, is highest (0.36) at −1.20 eV. Within 1.5 eV of the Fermi level it is lowest (0.28) at +0.55 eV."]}, "run_times": {"this_property": ["Our DFT code, r²SCAN single point with density of states (10 atoms, 7×7×7 k-mesh, 13×13×13 k-mesh for the density of states): 91 s on 16 vCPUs (Intel Xeon)."]}}